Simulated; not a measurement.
{"formula": "CsNpTaO6", "space_group": "Imma", "property": "band gap", "method": {"name": "HSE06, without phonons or spin–orbit coupling", "program": "dft", "known_error": "We have no test on such magnets, and in our tests on four magnetic dioxides of actinides HSE06 missed the measured gap by 0.3 eV on average."}, "notes": ["Whether the gap is direct is judged in the zone of the magnetic cell, which is twice as large as the crystal's primitive cell and folds its bands.", "Spin–orbit coupling, which is left out, splits a partly filled f shell, and may change this gap markedly.", "The remaining notes are on the crystal's structure and ground state.", "A partly filled 5f shell has several states in r²SCAN, and a calculation can end in one that is up to 0.1 eV per atom above the lowest, with another gap and another ranking of the magnetic orders.", "The ground state's moments on neptunium are the spins alone, without the orbital moments that spin–orbit coupling brings. The real moments on neptunium, and their order, may be quite different, or they may vanish.", "r²SCAN puts the filled 5f levels of neptunium too high and the empty ones too low, so the real gap may be much wider than r²SCAN's, as it was by 1.5 to 2 eV in our tests of three dioxides.", "r²SCAN can choose the wrong magnetic order, or give one to a crystal that really has none."], "caution": "The crystal's structure or ground state is in some doubt; see the notes after the results.", "structure": {"cell": {"a": 7.433, "b": 7.784, "c": 10.707}, "sites": [["Cs", "4e", 0, 0.25, 0.6159], ["Np", "4a", 0, 0, 0], ["Ta", "4c", 0.25, 0.25, 0.25], ["O", "4e", 0, 0.25, 0.306], ["O", "4e", 0, 0.25, 0.9267], ["O", "16j", 0.194, 0.0674, 0.1254]], "relaxed_in": "r²SCAN", "starting_structure": "a calculated one from the Alexandria database"}, "values": {"band_gap_eV": 3.43, "gap_type": "direct", "least_direct_gap_eV": 3.43, "band_gap_with_spin_orbit_eV": null}, "ground_state": {"method": "r²SCAN", "program": "dft", "energy_above_hull_meV_per_atom": 0, "band_gap_eV": 1.91, "band_gap_with_spin_orbit_eV": 1.59, "magnetic_order": "antiferromagnetic"}, "notes_on_the_results": {"notes": ["HSE06 with spin–orbit coupling isn't set up here for magnets. The change that the coupling makes in r²SCAN would leave a gap of 3.11 eV, but what it does to this partly filled shell there needn't hold in HSE06.", "The remaining notes are on the crystal's structure and ground state.", "The ground state's band edges weren't searched for again with spin–orbit coupling, so its gap with that may be too wide."]}, "run_times": {"this_property": ["HSE06 single point with band energies, 2 runs (36 atoms, 18 k-points, bands at 7 k-points, spin-polarised): 11 to 15 min each on 32 vCPUs (Intel Xeon).", "PBEsol+U single point, 2 runs (36 atoms, 4 k-points, spin-polarised): 34 to 39 s each on 4 vCPUs (Intel Xeon).", "PBEsol+U search for the lowest filling of the orbitals (36 atoms, 4 k-points, spin-polarised, light settings): 1.7 min on 4 vCPUs (Intel Xeon).", "Together these used 14 vCPU-hours."]}}